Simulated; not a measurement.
{"formula": "Mg4Rh2Bi5", "space_group": "P2/m", "property": "relaxed structure and formation energy", "method": {"name": "r²SCAN", "program": "our DFT code", "known_error": "On compounds other than oxides and halides in our tests, it missed measured formation enthalpies by 0.06 eV per atom and volumes by 1.6% on average. Its competing phases and elements may have used any of our builds. Put on one zero, their energies agreed within 0.13 meV per atom in nine of ten, but about one magnetic run in fifty ended in another state."}, "notes": ["A learned potential took the relaxation's first steps, and DFT finished it. No distortion of lower symmetry was looked for, except any that an order of spins or orbitals brings, so the crystal may be unstable against one.", "The values with spin–orbit coupling rest on a further run, with no atom moved. All the others leave it out. In our tests on six compounds, our DFT code and VASP differed by 0.01 eV per atom on average in the coupling's effect on the formation energy.", "The hull is built from a list of measured and predicted phases of these elements, in the same method. Most of those were relaxed by a learned potential and then loosely by DFT, which in a few left the potential's cell as it was.", "In our tests the cohesive energies of 22 transition metals missed by 0.4 eV per atom on average, and a compound carries its elements' errors in proportion.", "Without spin–orbit coupling, which lowers free atoms of Tl, Pb, Bi and Po, the cohesive energy is too high.", "The states at the Fermi level are averaged over about 0.1 eV.", "A label such as Mg1 counts that element's sites, in the structure's order.", "The formation energy is relative to hcp Mg, fcc Rh and rhombohedral Bi.", "Our list of phases has no other structure of this formula, so none was compared."], "structure": {"cell": {"a": 8.006, "b": 3.326, "c": 10.069, "beta": 98.01}, "sites": [["Mg", "2m", 0.2833, 0, 0.1644], ["Mg", "2m", 0.3369, 0, 0.5548], ["Rh", "2n", 0.4044, 0.5, 0.3577], ["Bi", "1b", 0, 0.5, 0], ["Bi", "2n", 0.048, 0.5, 0.3462], ["Bi", "2n", 0.3819, 0.5, 0.8422]], "relaxed_in": "r²SCAN", "before_relaxation": {"source": "a calculated one from the Alexandria database", "space_group": "P2/m", "cell": {"a": 7.913, "b": 3.377, "c": 10.101, "beta": 96.97}, "sites": [["Mg", "2m", 0.2883, 0, 0.1651], ["Mg", "2m", 0.3307, 0, 0.5551], ["Rh", "2n", 0.4078, 0.5, 0.3577], ["Bi", "1b", 0, 0.5, 0], ["Bi", "2n", 0.0422, 0.5, 0.3464], ["Bi", "2n", 0.3734, 0.5, 0.8494]]}}, "values": {"formation_energy_eV_per_atom": -0.217, "energy_above_hull_meV_per_atom": 94, "cohesive_energy_eV_per_atom": 2.87, "band_gap_eV": 0.0, "states_at_fermi_level_per_eV_per_atom": 0.38, "unenhanced_sommerfeld_coefficient_mJ_per_K2_per_mol_of_atoms": 0.9, "density_g_per_cm3": 8.43, "volume_Å3_per_atom": 24.13, "magnetic_order": "none", "formation_energy_with_spin_orbit_eV_per_atom": -0.2, "band_gap_with_spin_orbit_eV": 0.0, "states_at_fermi_level_with_spin_orbit_per_eV_per_atom": 0.37, "dimensions_of_bonding": 3, "is_polar": false, "nearest_neighbours_Å": {"Mg–Rh": 2.64, "Rh–Bi": 2.82, "Mg–Bi": 3.1}, "neighbours": {"Mg1": "2 Rh at 2.64 Å (78° apart), 6 Bi (2 at 3.10, 2 at 3.16 and 2 at 3.26 Å) and 2 Mg at 3.33 Å [2 more Bi at 3.82 Å]", "Mg2": "4 Rh (2 at 2.70 and 2 at 2.71 Å), 3 Mg (1 at 2.97 and 2 at 3.33 Å) and 4 Bi (2 at 3.31 and 2 at 3.34 Å) [2 more Bi at 3.76 Å]", "Rh": "6 Mg (2 at 2.64, 2 at 2.70 and 2 at 2.71 Å), 2 Bi at 2.82 and 2.84 Å and 1 Rh at 3.05 Å", "Bi1": "4 Mg at 3.10 Å and 6 Bi (2 at 3.33, 2 at 3.45 and 2 at 3.64 Å)", "Bi2": "1 Rh at 2.84 Å, 4 Mg (2 at 3.26 and 2 at 3.34 Å) and 4 Bi (1 at 3.29, 2 at 3.33 and 1 at 3.45 Å) [2 more Mg at 3.76 Å]", "Bi3": "1 Rh at 2.82 Å, 4 Mg (2 at 3.16 and 2 at 3.31 Å) and 5 Bi at 3.33 to 3.69 Å [2 more Mg at 3.82 Å]"}, "lowest_mixture_of_other_formulas": [{"formula": "Mg3Bi2", "space_group": "Ia-3", "share_of_atoms": 0.478, "formation_energy_eV_per_atom": -0.324, "structure_is_from": "the Materials Project"}, {"formula": "RhBi3", "space_group": "Im-3", "share_of_atoms": 0.317, "formation_energy_eV_per_atom": -0.176, "structure_is_by_analogy": true}, {"formula": "Mg3Rh4Bi", "space_group": "Im-3m", "share_of_atoms": 0.205, "formation_energy_eV_per_atom": -0.487, "structure_is_from": "our own calculations"}], "energy_above_that_mixture_meV_per_atom": 94}, "notes_on_the_results": {"notes": ["No lower state came from starting with parallel or opposed spins."]}, "run_times": {"relaxation_and_ground_state": ["The learned potential PET-MAD, first guess at the structure, which DFT may not use (11 atoms): 12 s on 4 vCPUs (AMD EPYC).", "Our DFT code, r²SCAN single point, 4 runs (11 atoms): from 12 s (144 k-points, light settings) to 16 s (36 k-points, spin-polarised) on 4 vCPUs (AMD EPYC), summing to 55 s.", "Our DFT code, r²SCAN single point, 8 runs: from 10 s (11 atoms, 140 k-points, spin-polarised, light settings) to 17 s (22 atoms, 72 k-points, spin-polarised, light settings) on 16 vCPUs (AMD EPYC), summing to 1.9 min.", "Our DFT code, r²SCAN relaxation, 2 runs (11 atoms, 8 steps): 18 s (144 k-points) and 35 s (336 k-points) on 16 vCPUs (AMD EPYC).", "Our DFT code, r²SCAN single point with band energies (11 atoms, 160 k-points, bands at 253 k-points): 15 s on 16 vCPUs (AMD EPYC).", "Our DFT code, r²SCAN single point with density of states (11 atoms, 72 k-points, 576-point k-mesh for the density of states): 13 s on 16 vCPUs (AMD EPYC).", "Our DFT code, r²SCAN+SOC single point with density of states (11 atoms, 72 k-points, 576-point k-mesh for the density of states): 42 s on 16 vCPUs (AMD EPYC).", "Together these used 67 vCPU-minutes."]}}